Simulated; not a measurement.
{"material": "amorphous Si₆₉Sr₃₁ oxynitride with 60% N", "family": "silicate glasses and oxynitrides", "design": {"base": "Si", "second": "Sr", "second_percent": 31, "third": null, "third_percent": 0, "fourth": null, "fourth_percent": 0, "nitrogen": 60}, "nominal_atomic_percent": {"N": 33.91, "O": 22.61, "Si": 30.0, "Sr": 13.48}, "method": "One cell of this glass, which learned potentials quenched from the melt and DFT then relaxed. One cell's values scatter about the glass's. Springs kept the hot anions from pairing. So fast a quench leaves more disorder than a real glass has, and the composition may really crystallise or unmix. VASP then calculated the cells in r²SCAN+rVV10 at one k-point, without spin. A cell counts as relaxed if no force is over 0.15 eV/Å. A learned potential proposes how the ions follow a strain or a field, and directions in which it slides are pinned. That can leave one cell's modulus a fifth too high. The moduli are Voigt's averages, an upper bound. Neighbours are counted within 1.32 times the cation's usual distance to its three nearest anions, and their means are over the cations. The mean bond length averages each kind of bond's median. The formation energy is from the elements' crystals and molecules, whose runs had their own cutoff and k-meshes, with no correction. The electrons' responses are plain r²SCAN's. The spectrum is of independent electrons on a finer mesh, with the empty bands raised by HSE06's shift. Tauc's line is fitted where α is 30,000 to 200,000 per cm, and no gap is given where it ends well below the cells' lowest transitions. The index is at 633 nm, from ε∞ in a finite field, with that spectrum's dispersion.", "check_against_measurements": {"summary": "Against measurements on dense films and bulk glasses of oxides and oxynitrides, this method's mean error, and its root-mean-square error in a change, were: density 1% low and 5% (45 cases); Young's modulus 18% low and 21% (29 cases); index 1% high and 3% (34 cases); dielectric constant κ 3% low and 37% (76 cases); Tauc gap 13% low and 23% (31 cases, and 1 with no value). Over amorphous materials of all sorts, they were 1% high and 2% for 50 bond lengths, and 1% high and 13% for 53 coordination numbers. No formation energy or thermal conductivity was compared.", "properties": {"density": {"bar": "met", "least_change_taken_as_resolved": "12%"}, "Young's modulus": {"bar": "missed, with an error in a change of 21% (23% among films), against a bar of 11% and 64% for predicting no change", "least_change_taken_as_resolved": "26%"}, "refractive index": {"bar": "missed, with an error in a change of 4.1% among films, against a bar of 3.5% and 19% for predicting no change", "least_change_taken_as_resolved": "7%"}, "dielectric constant κ": {"bar": "missed, with an error in a change of 37% (45% among films), against a bar of 15% and 90% for predicting no change", "least_change_taken_as_resolved": "45%"}, "Tauc gap": {"bar": "missed, with an error in a change of 23%, against a bar of 9% and 39% for predicting no change", "least_change_taken_as_resolved": "26%"}, "mean bond length": {"bar": "missed, with an error in a change of 2.7% among films, against a bar of 2% and 22% for predicting no change", "least_change_taken_as_resolved": "4%"}, "mean coordination number": {"bar": "missed, with an error in a change of 13% (15% among films), against a bar of 10% and 69% for predicting no change", "least_change_taken_as_resolved": "17%"}}}, "atoms_in_the_cell": {"N": 34, "O": 22, "Si": 30, "Sr": 13}, "density_g_per_cm3": 3.343, "youngs_modulus_gpa": 104.669, "mean_coordination": 4.744, "mean_bond_length_angstrom": 2.104, "formation_energy_ev_per_atom": -1.922, "bulk_modulus_gpa": 78.611, "shear_modulus_gpa": 40.948, "failures": [], "structure_from_the_learned_potential": {"cubic_cell_side_angstrom": 11.169, "positions_angstrom": {"N": [[10.142, 9.546, 5.656], [1.326, 2.18, 7.975], [1.976, 10.271, 7.969], [3.894, 1.147, 8.865], [7.953, 2.759, 8.699], [2.977, 5.815, 1.108], [9.066, 10.442, 10.276], [3.088, 8.671, 1.796], [4.683, 10.069, 8.291], [5.38, 10.346, 1.206], [1.653, 11.139, 1.873], [8.298, 7.361, 5.692], [1.315, 4.147, 9.538], [1.103, 6.707, 8.835], [1.168, 4.918, 6.661], [5.458, 10.787, 4.078], [3.567, 0.808, 6.357], [10.895, 5.82, 0.152], [7.687, 6.465, 3.064], [10.127, 1.057, 1.296], [1.036, 8.996, 3.762], [6.265, 1.248, 7.172], [8.798, 1.863, 6.022], [3.435, 3.598, 7.518], [3.334, 9.309, 5.37], [10.398, 2.042, 9.856], [10.528, 0.18, 3.585], [2.85, 6.813, 3.872], [1.889, 1.959, 11.021], [8.218, 4.53, 5.119], [6.371, 2.886, 4.559], [7.811, 10.887, 2.593], [9.805, 4.906, 9.177], [2.974, 10.348, 10.723]], "O": [[8.296, 6.691, 10.953], [4.691, 3.734, 2.149], [8.479, 0.044, 7.776], [7.063, 9.076, 8.765], [10.485, 6.882, 6.827], [8.663, 3.945, 11.146], [6.048, 4.642, 6.899], [5.218, 4.864, 10.96], [1.216, 11.041, 5.476], [0.881, 2.442, 3.007], [5.963, 9.261, 6.26], [5.218, 7.273, 7.947], [4.766, 8.295, 10.839], [1.717, 7.518, 6.198], [5.626, 5.54, 4.542], [10.182, 5.908, 3.978], [0.43, 8.82, 1.122], [5.514, 8.12, 4.024], [0.439, 11.036, 10.53], [8.73, 2.257, 3.315], [9.425, 8.796, 8.042], [5.084, 6.482, 2.149]], "Si": [[7.851, 1.63, 7.459], [1.844, 0.328, 0.18], [4.978, 9.398, 4.899], [4.921, 0.466, 7.567], [9.594, 8.176, 6.408], [3.308, 7.013, 2.28], [0.383, 1.013, 2.438], [6.166, 10.681, 2.58], [1.786, 3.921, 7.842], [3.252, 10.642, 9.05], [8.05, 2.723, 4.8], [8.649, 6.147, 4.512], [2.549, 10.545, 6.363], [0.952, 2.445, 9.713], [0.841, 6.5, 7.158], [9.208, 3.284, 9.617], [5.67, 8.8, 7.838], [4.09, 9.442, 0.581], [2.212, 8.099, 4.722], [9.305, 5.478, 10.787], [4.46, 5.003, 1.203], [6.097, 6.718, 3.482], [10.108, 0.535, 10.817], [9.13, 0.71, 2.659], [0.27, 5.485, 9.697], [3.02, 1.938, 7.623], [1.539, 9.387, 2.128], [8.479, 9.946, 8.788], [6.475, 4.374, 5.381], [0.07, 10.167, 4.601]], "Sr": [[1.313, 4.036, 1.206], [7.199, 3.927, 2.049], [5.504, 3.233, 9.009], [10.1, 7.342, 2.113], [0.21, 8.744, 9.907], [3.819, 5.797, 6.161], [10.924, 3.829, 4.916], [7.083, 8.736, 0.163], [10.907, 0.35, 7.422], [7.842, 6.02, 7.807], [3.637, 6.528, 9.818], [7.82, 10.609, 5.304], [4.191, 1.846, 3.982]]}}, "structure_relaxed_by_dft": {"cubic_cell_side_angstrom": 11.176, "positions_angstrom": {"N": [[10.135, 9.555, 5.663], [1.328, 2.163, 7.973], [1.991, 10.255, 7.992], [3.897, 1.154, 8.858], [7.937, 2.76, 8.717], [2.984, 5.825, 1.101], [9.061, 10.456, 10.295], [3.097, 8.68, 1.8], [4.711, 10.08, 8.324], [5.395, 10.363, 1.207], [1.643, 11.139, 1.876], [8.286, 7.379, 5.701], [1.322, 4.138, 9.524], [1.11, 6.702, 8.823], [1.137, 4.917, 6.66], [5.444, 10.798, 4.086], [3.57, 0.777, 6.36], [10.917, 5.819, 0.138], [7.695, 6.472, 3.071], [10.132, 1.053, 1.306], [1.034, 8.995, 3.76], [6.266, 1.246, 7.146], [8.807, 1.868, 6.041], [3.419, 3.582, 7.443], [3.337, 9.286, 5.387], [10.399, 2.043, 9.861], [10.537, 0.183, 3.602], [2.856, 6.808, 3.871], [1.875, 1.956, 11.028], [8.225, 4.546, 5.147], [6.387, 2.896, 4.557], [7.809, 10.923, 2.625], [9.817, 4.898, 9.174], [2.983, 10.367, 10.74]], "O": [[8.312, 6.687, 10.959], [4.73, 3.739, 2.115], [8.467, 0.048, 7.792], [7.08, 9.059, 8.767], [10.464, 6.882, 6.853], [8.671, 3.946, 11.152], [6.04, 4.653, 6.899], [5.229, 4.901, 10.938], [1.215, 11.011, 5.497], [0.888, 2.447, 3.007], [5.958, 9.271, 6.267], [5.222, 7.279, 7.958], [4.768, 8.313, 10.846], [1.686, 7.52, 6.184], [5.626, 5.556, 4.547], [10.184, 5.92, 3.996], [0.437, 8.81, 1.115], [5.518, 8.136, 4.012], [0.435, 11.043, 10.539], [8.76, 2.28, 3.334], [9.447, 8.823, 8.053], [5.089, 6.492, 2.146]], "Si": [[7.846, 1.636, 7.467], [1.84, 0.328, 0.187], [4.974, 9.402, 4.901], [4.933, 0.462, 7.574], [9.589, 8.183, 6.415], [3.317, 7.019, 2.279], [0.385, 1.011, 2.446], [6.168, 10.699, 2.593], [1.777, 3.909, 7.816], [3.269, 10.654, 9.067], [8.064, 2.738, 4.819], [8.645, 6.164, 4.524], [2.552, 10.521, 6.378], [0.951, 2.437, 9.709], [0.823, 6.501, 7.151], [9.207, 3.283, 9.616], [5.679, 8.81, 7.848], [4.096, 9.462, 0.589], [2.207, 8.093, 4.716], [9.327, 5.474, 10.782], [4.472, 5.021, 1.185], [6.102, 6.729, 3.48], [10.111, 0.543, 10.829], [9.142, 0.724, 2.68], [0.281, 5.479, 9.685], [3.017, 1.924, 7.602], [1.54, 9.389, 2.129], [8.484, 9.954, 8.804], [6.476, 4.382, 5.379], [0.065, 10.162, 4.605]], "Sr": [[1.325, 4.031, 1.2], [7.216, 3.935, 2.036], [5.486, 3.25, 9.006], [10.118, 7.323, 2.101], [0.237, 8.748, 9.907], [3.848, 5.849, 6.206], [10.914, 3.823, 4.918], [7.08, 8.717, 0.165], [10.902, 0.328, 7.427], [7.852, 5.994, 7.801], [3.63, 6.56, 9.828], [7.811, 10.619, 5.316], [4.209, 1.872, 4.036]]}}, "run_times": ["melt and quench on the learned potential PET-MAD-S 1.6 (with VASP's single points, to correct its pressure), 6 runs (99 to 101 atoms): 5,174 to 9,501 s each on 4 vCPUs (AMD EPYC).", "r²SCAN+rVV10 relaxation in VASP, 6 runs (99 to 101 atoms): 253 to 1,613 s each on 16 vCPUs (AMD EPYC, Intel Xeon).", "r²SCAN response to a field in VASP, 4 runs (99 to 101 atoms): 626 to 1,836 s each on 16 vCPUs (AMD EPYC, Intel Xeon).", "r²SCAN+rVV10 force constants in VASP, 4 runs (99 to 101 atoms): 489 to 647 s each on 16 vCPUs (AMD EPYC).", "r²SCAN+rVV10 elastic constants in VASP, 6 runs (99 to 101 atoms): 736 to 1,377 s each on 16 vCPUs (AMD EPYC, Intel Xeon).", "HSE06 levels in VASP, 4 runs (99 to 101 atoms): 121 to 207 s each on 16 vCPUs (AMD EPYC, Intel Xeon).", "r²SCAN optical spectrum in VASP, 4 runs (99 to 101 atoms): 504 to 811 s each on 16 vCPUs (AMD EPYC)."]}